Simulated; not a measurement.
{"formula": "ThSe2Br2", "space_group": "C2/m", "property": "effective masses", "method": {"name": "r²SCAN+rVV10 without spin–orbit coupling or phonons, as the bare bands' conductivity masses, averaged over each edge's carriers at 300 K", "program": "The DFT code and BoltzTraP2 26.3.1", "known_error": "We have no test on the bands of thorium, whose masses depend strongly on the functional."}, "notes": ["The layers lie in the ab plane.", "A carrier's mass is the harmonic mean over directions.", "The distance to the next band is the least at one k-point, among the states within 0.1 eV of the edge.", "Values are capped at 50 mₑ. A heavier mass is only rough, and the interpolation's noise can make it far too light.", "In reality an actinide's 5f bands are much changed by spin–orbit coupling and by correlation, which are left out, so the figures for any edge that is made of them are only a rough guide.", "Coordinates of k are in the reciprocal axes of the conventional cell.", "The remaining notes are on the crystal's structure and ground state.", "The gap in r²SCAN+rVV10 is typically 20 to 30% too narrow, by our tests."], "caution": "The crystal's structure or ground state is in some doubt; see the notes after the results.", "structure": {"cell": {"a": 7.148, "b": 13.577, "c": 7.114, "beta": 110.79}, "sites": [["Th", "4g", 0, 0.1444, 0], ["Se", "4i", 0.138, 0, 0.3371], ["Se", "4i", 0.3347, 0, 0.1311], ["Br", "8j", 0.2678, 0.2939, 0.2545]], "relaxed_in": "r²SCAN+rVV10", "starting_structure": "a calculated one from the Alexandria database"}, "values": {"electron_mass_mₑ": 0.63, "electron_masses_by_direction_mₑ": {"along [10−1]": 0.24, "along [101]": 2.7, "along b": 6.8}, "electron_mass_within_layers_mₑ": 0.63, "electron_density_of_states_mass_mₑ": 1.9, "effective_density_of_conduction_states_at_300_K_per_cm3": 6.6e+19, "conduction_bottom_at": "near k = (0.5, 0, −0.5)", "distance_to_the_next_conduction_band_eV": 0.54, "hole_mass_mₑ": 2.1, "hole_masses_by_direction_mₑ": {"along [101]": 0.81, "along [10−1]": 4.8, "along b": "over 50"}, "hole_mass_within_layers_mₑ": 3.6, "hole_density_of_states_mass_mₑ": 6.9, "effective_density_of_valence_states_at_300_K_per_cm3": 4.5e+20, "valence_top_at": "near k = (0.27, 0.32, −0.25)", "distance_to_the_next_valence_band_eV": 0.39}, "ground_state": {"method": "r²SCAN+rVV10", "program": "dft", "energy_above_hull_meV_per_atom": 14, "magnetic_order": "none"}, "notes_on_the_results": {"notes": ["Holes, whose edge lies at a point near k = (0.27, 0.32, −0.25): 0.81 mₑ along [101], 4.82 along [10−1] and 220 along b, with a harmonic mean of 2.08. Within the layers the mass runs from 1.81 mₑ along a to 220 along b, with a harmonic mean of 3.58, or 3.49 with the heavier counted as 50. Their density-of-states mass, with all bands and valleys, is 6.86 mₑ. At the edge's own wavevector, the next band lies 0.57 eV lower. Among the states within 0.1 eV of the edge, that vertical distance falls to about 0.39 eV.", "The remaining notes are on the crystal's structure and ground state.", "The crystal's relaxation moved far from the starting structure."]}, "run_times": {"this_property": ["r²SCAN+rVV10 single point with band energies, 6 runs (10 atoms, 36 k-points): from 10 s (bands at 110 k-points) to 33 s (bands at 320 k-points) on 16 vCPUs (Intel Xeon), summing to 2.2 min.", "r²SCAN+rVV10 single point with band energies (10 atoms, 36 k-points, bands at 2 k-points): 17 s on 4 vCPUs (Intel Xeon).", "BoltzTraP2, band interpolation and Boltzmann transport (10 atoms, 3 bands, 672 irreducible k-points): 36 s on 4 vCPUs (AMD EPYC).", "Together these used 40 vCPU-minutes."]}}